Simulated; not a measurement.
{"title": "the dangling bond of (*C)₃Si• taking F from CH₃F, on 4H-SiC(0001), with one H on each top Si atom", "sort": "a dangling bond's halogenation", "process": "chemical etching, by neutral molecules or atoms in a vacuum, with no ions, light or solvent", "equation": "(*C)₃Si• + CH₃F(g) → (*C)₃SiF + CH₃(g)", "notation": "A star marks an atom that is bound to the rest of the solid, a dot a dangling bond, and (g) one molecule or atom in the gas.", "surface": "4H-SiC(0001), with one H on each top Si atom. On the reacting Si atom, H was taken off, which leaves a dangling bond.", "molecules": ["CH₃F, fluoromethane"], "series": [{"series": "A dangling bond takes a halogen from a molecule (the surface: 4H-SiC(0001), with one H on each top Si atom; the site: 1; the atom's end groups: none; the atom's bonds to the solid: 3)", "what_changes": "the etchant", "here": "CH₃F"}, {"series": "A dangling bond takes a halogen from a molecule (the etchant: CH₃F; the atom's end groups: none; the atom's bonds to the solid: 3)", "what_changes": "the surface and its site", "here": "4H-SiC(0001), with one H on each top Si atom; site 1; (*C)₃Si"}], "method": {"slab": "The slab was cut from the bulk crystal, with 4 bilayers and an H-capped back. The lowest bilayer and its H are held. For this record DFT relaxed all but the 36 held atoms of the slab's 119 (Si₄₈C₄₈H₂₃), in a periodic cell of 10.65 by 10.65 Å at 120° (0.98 nm²) that is 27.5 Å high. The cell's sides and the held atoms' places were set beforehand, with our DFT code, another plane-wave PAW code.", "dft": "Plane-wave PAW DFT in VASP 6.6.1, with a cutoff of 500 eV, the Γ point alone, Gaussian smearing of 0.01 eV and a dipole correction. Each gas is one molecule in a box, at the same cutoff. The PAW datasets are VASP's C_GW_new, F_GW_new, H_GW and Si, whose projectors are applied in real space on slabs. Structures were converged on r²SCAN+rVV10's own forces, to 0.03 eV/Å unless a doubt says otherwise, by our optimiser, in which a learned potential only chooses the next point. Each energy is then a single point from a fresh start, with its total moment held at a whole number. Where a closed shell on a slab had orbitals that polarise easily, or a narrow gap, a start with opposed moments was tried too, and a triplet if that won, if the gap was narrow or, in r²SCAN+rVV10, if one atom had filled and empty levels close together. A molecule with a small gap was tried at other total moments. Other methods began from r²SCAN+rVV10's moments, and on a slab kept an open shell's total. The lowest state is given, and that search can miss a lower one. The values in HSE06-D3(BJ), rev-vdW-DF2 and RPBE are such single points on r²SCAN+rVV10's structures, and not those methods' own minima or saddles. RPBE has no dispersion term, so can put a state that dispersion binds, as it does a large adsorbed molecule, far too high. Short launches in RPBE start each run, seed its spins, and print the charges of r²SCAN+rVV10's orbitals, which they then hold still. Their energies and forces, of which VASP can warn, aren't used. HSE06's exact exchange is on VASP's coarser grid (PRECFOCK = Fast), which by an estimate puts about 1% of such cases off by 0.02 to 0.05 eV, or over 10% of a small value.", "search": "Paths were searched with the potential PET-MAD (PET-MAD-S 1.6, learned from r²SCAN without spin), with D3(BJ) added. From 1 choice of reacting atoms it relaxed 105 poses with the bonds half made, tried to climb from 11 of them to saddles, and drove the bonds from 10 other starts, and found 21 paths, repeats included. 2 of the lowest paths were then tried in DFT. The record gives one that runs downhill from the gas if there is one, and otherwise the lowest, preferring those without side reactions. Each saddle has a negative curvature in DFT, and was followed down on both sides. A lower path, or another reaction altogether, may exist. Any barrier between the gas and the path's start wasn't searched for in DFT. Beside those counts, a second search from 29 new starts, with another learned potential, offered DFT one further path. The lowest product was also sought by a second search, from new starts.", "clusters": "A value “on a cluster” is the slab's in HSE06-D3(BJ), plus the named method's less HSE06-D3(BJ)'s on C4H12FSi, which is cut from each structure around the reacting atoms, with H on its 9 cut bonds. A gas is its own cluster. Those runs are PySCF's, all-electron and scalar-relativistic (X2C), with density fitting and no counterpoise correction. The functionals are in x2c-TZVPPall with added diffuse functions, and the VV10 and rVV10 terms are evaluated on densities that were converged without them. CCSD(T) is on restricted Hartree–Fock orbitals in x2c-TZVPPall, with a frozen core, and without the empty natural orbitals that MP2 and HSE06 hardly fill. MP2 adds those orbitals and the step to x2c-QZVPPall with diffuse functions, without extrapolating. Whatever the cluster leaves out, such as most of a molecule's binding by dispersion, stays the hybrid's. As a test of the cut, the change from r²SCAN+rVV10 to HSE06-D3(BJ) in the barrier differs by 0.02 eV between cluster and slab, or 4% of that value. In six steps of deposition, ωB97M-V's values on a cluster lay a mean 0.07 eV (6%) from its values on the whole slab in our DFT code, mostly binding more, and 0.19 eV (25%) for one adsorption.", "zero_point_terms": "They are harmonic, from the vibrations of 9 atoms at and around the reacting bonds, with all the others held. DFT's are from central differences of 0.03 Å, which soften the turning of an X–H, so that a free H₂'s or HF's reads up to about 200i cm⁻¹. "}, "known_errors": ["For five abstractions of H from silanes and germane by H or Br atoms in the gas, whose measured activation energies are 0.03 to 0.22 eV, r²SCAN+rVV10 and HSE06-D3(BJ) gave no barrier, and CCSD(T) on r²SCAN+rVV10's paths was 67% too low, so all missed our mark. These checks, and any counts of repeated searches, are from calculations in our DFT code, another code. The quickest 26 of 28 steps that were searched afresh in both codes had the same sort of outcome, though in one a search found only a part of the path. Their r²SCAN+rVV10 barriers and other energies differed by a mean 0.018 eV (under 2%), and by at most 0.05 eV but for two reaction energies (0.13 and 0.28 eV), whose searches probably found different products. The other 2 weren't compared.", "In a random 44 steps with a whole barrier, a harder search from another seed moved that by a mean 0.04 eV (3%), and lowered no highest saddle by over 0.05 eV, but in two it found only a barrier 0.3 or 0.5 eV (5 or 48%) higher. Of eight with a partial or stray path, it lowered one by 1.05 eV (75% of those barriers' mean). Of 11 with no barrier, it gave a saddle in one. ", "Energies are electronic ones, extrapolated to no smearing, with no zero-point, thermal or entropy terms and no spin–orbit coupling. They hold for this slab and coverage, and the slab's size wasn't varied for this case."], "doubts": ["Semilocal DFT spreads an unpaired electron too widely, which usually lowers a radical's barriers, and can remove them.", "Some of these results are doubtful; see the notes after them."], "reacting_bonds": {"mechanism_searched": "The reacting Si atom takes F from the molecule, whose rest leaves as a radical. Its taking H instead wasn't searched, and may be easier.", "site_and_mechanism": "directly", "bonds_to_form": ["Si85–F124"], "bonds_to_break": ["F124–C120"]}, "outcome": "One saddle was found on the path.", "values": [{"quantity": "barrier", "definition": "The energy of the saddle less that of the path's start.", "eV": {"r²SCAN+rVV10": 0.57, "CCSD(T) on a cluster": 0.88, "HSE06-D3(BJ)": 0.73, "rev-vdW-DF2": 0.43, "RPBE": 0.67, "ωB97M-V on a cluster": 0.72}, "agreement": "The slab's 3 methods with dispersion span 0.30 eV, or 53% of r²SCAN+rVV10's value.", "zero_point_term_to_add_eV": {"r²SCAN+rVV10": -0.07}}, {"quantity": "saddle's energy from the gas", "definition": "The energy of the saddle less that of the reactants apart. It's negative where the saddle lies below the gas's level.", "eV": {"r²SCAN+rVV10": 0.44, "CCSD(T) on a cluster": 0.76, "HSE06-D3(BJ)": 0.6, "rev-vdW-DF2": 0.3, "RPBE": 0.7, "ωB97M-V on a cluster": 0.61}, "agreement": "The slab's 3 methods with dispersion agree on the sign, and span 0.30 eV, or 68% of r²SCAN+rVV10's value. RPBE, without dispersion, has the same sign as r²SCAN+rVV10.", "zero_point_term_to_add_eV": {"r²SCAN+rVV10": -0.06}}, {"quantity": "reverse barrier", "definition": "The energy of the saddle less that of the path's end.", "eV": {"r²SCAN+rVV10": 2.41, "CCSD(T) on a cluster": 2.81, "HSE06-D3(BJ)": 2.41, "rev-vdW-DF2": 1.94, "RPBE": 2.1, "ωB97M-V on a cluster": 2.62}, "agreement": "The slab's 3 methods with dispersion span 0.47 eV, or 20% of r²SCAN+rVV10's value.", "zero_point_term_to_add_eV": {"r²SCAN+rVV10": 0.08}}, {"quantity": "adsorption energy", "definition": "The energy of the path's start less that of the reactants apart. It's negative where the gas binds, before it reacts. Only places near the reacting sites were searched.", "eV": {"r²SCAN+rVV10": -0.13, "CCSD(T) on a cluster": -0.12, "HSE06-D3(BJ)": -0.12, "rev-vdW-DF2": -0.13, "RPBE": 0.03, "ωB97M-V on a cluster": -0.11}, "agreement": "The slab's 3 methods with dispersion agree on the sign, and span 0.01 eV, or 8% of r²SCAN+rVV10's value.", "zero_point_term_to_add_eV": {"r²SCAN+rVV10": 0.01}}, {"quantity": "reaction energy", "definition": "The energy of the products apart less that of the reactants apart. It's negative where the step releases energy. The surface after was relaxed from this path's end, and may not be in its lowest form.", "eV": {"r²SCAN+rVV10": -1.87, "CCSD(T) on a cluster": -1.92, "HSE06-D3(BJ)": -1.68, "rev-vdW-DF2": -1.51, "RPBE": -1.41, "ωB97M-V on a cluster": -1.89}, "agreement": "The slab's 3 methods with dispersion agree on the sign, and span 0.36 eV, or 19% of r²SCAN+rVV10's value. RPBE, without dispersion, has the same sign as r²SCAN+rVV10.", "zero_point_term_to_add_eV": {"r²SCAN+rVV10": -0.16}}, {"quantity": "reaction energy before anything leaves", "definition": "The energy of the path's end less that of the reactants apart.", "eV": {"r²SCAN+rVV10": -1.97, "CCSD(T) on a cluster": -2.04, "HSE06-D3(BJ)": -1.81, "rev-vdW-DF2": -1.63, "RPBE": -1.4, "ωB97M-V on a cluster": -2.02}, "agreement": "The slab's 3 methods with dispersion agree on the sign, and span 0.34 eV, or 17% of r²SCAN+rVV10's value. RPBE, without dispersion, has the same sign as r²SCAN+rVV10.", "zero_point_term_to_add_eV": {"r²SCAN+rVV10": -0.14}}, {"quantity": "desorption energy of what leaves", "definition": "The energy of the products apart less that of the path's end. It includes the surface's relaxation afterwards, and no barrier to it was searched for.", "eV": {"r²SCAN+rVV10": 0.1, "CCSD(T) on a cluster": 0.12, "HSE06-D3(BJ)": 0.13, "rev-vdW-DF2": 0.12, "RPBE": -0.01, "ωB97M-V on a cluster": 0.13}, "agreement": "The slab's 3 methods with dispersion agree on the sign, and span 0.03 eV.", "zero_point_term_to_add_eV": {"r²SCAN+rVV10": -0.02}}], "rate_constants": {"about": "log₁₀ of rates in s⁻¹ over one saddle at one site, by harmonic transition-state theory. Each takes its method's energies, and r²SCAN+rVV10's quantum vibrations of the atoms that the zero-point terms cover, with those under 50 cm⁻¹ raised to that. The spread is that of the methods with dispersion. It isn't the whole error, since tunnelling, other paths, anharmonic motion and the other atoms' entropy are left out. None is given where a barrier is too low for the theory, or from a molecule that the method binds by under 3kT. They haven't been checked against measurements, and aren't rates of growth or etching.", "tables": [{"of": "From the gas over the saddle. It's for a free site and an ideal gas at 1 Torr, and holds while adsorbed molecules mostly desorb again. None is given where they would mostly fill the site.", "rates": [{"celsius": 25, "log10_per_second": {"r²SCAN+rVV10": -3.8, "CCSD(T) on a cluster": -9.3, "HSE06-D3(BJ)": -6.6, "rev-vdW-DF2": -1.5, "RPBE": -8.2, "ωB97M-V on a cluster": -6.6}, "spread_in_decades": 7.8}, {"celsius": 250, "log10_per_second": {"r²SCAN+rVV10": -0.5, "CCSD(T) on a cluster": -3.6, "HSE06-D3(BJ)": -2.1, "rev-vdW-DF2": 0.8, "RPBE": -3.0, "ωB97M-V on a cluster": -2.1}, "spread_in_decades": 4.4}, {"celsius": 600, "log10_per_second": {"r²SCAN+rVV10": 1.5, "CCSD(T) on a cluster": -0.4, "HSE06-D3(BJ)": 0.5, "rev-vdW-DF2": 2.2, "RPBE": 0.0, "ωB97M-V on a cluster": 0.5}, "spread_in_decades": 2.6}]}, {"of": "From the path's start over the saddle. The molecule can desorb instead, so this doesn't rank gases by how readily they react.", "rates": [{"celsius": 25, "log10_per_second": {"r²SCAN+rVV10": 3.2, "CCSD(T) on a cluster": -2.1, "HSE06-D3(BJ)": 0.5, "rev-vdW-DF2": 5.5, "RPBE": null, "ωB97M-V on a cluster": 0.6}, "spread_in_decades": 7.6}]}, {"of": "Backwards from the path's end over the saddle. The molecule can desorb instead, so this doesn't rank gases by how readily they react.", "rates": [{"celsius": 25, "log10_per_second": {"r²SCAN+rVV10": -30.3, "CCSD(T) on a cluster": -37.0, "HSE06-D3(BJ)": -30.4, "rev-vdW-DF2": -22.3, "RPBE": null, "ωB97M-V on a cluster": -33.9}, "spread_in_decades": 14.7}]}]}, "notes": ["A separate search over sites and conformers found no product of this equation alone that lies more than 0.05 eV below this path's."], "states": {"about": "All of these are r²SCAN+rVV10's, unless a key names another method. An atom's number is its place in the cell, and a bonded neighbour is any atom within about 1.3 times the sum of the covalent radii, which at a saddle can be a mere contact. Energies count from the surface before the step, with any arriving gas far away. An imaginary wavenumber is from DFT's curvature along a direction that the optimiser's model gave, so its size is roughly a lower limit. Stiff vibrations are the harmonic ones above 1300 cm⁻¹, of the atoms around the reacting bonds alone. An atom's moment is that within its Voronoi cell. A slab's gap and edges are those of the whole thin slab at its k-points, surface states and underside included, so they aren't the material's own. Where a molecule has no bound empty level, its LUMO is a state of its box. The dipole is the whole cell's, and is positive where its positive end is on top. Bader's charges are from VASP's smooth valence density, in basins that critic2 found, and in tests lay up to 0.23 e from those of our DFT code (about 6% of Si's, and 10% of H's). ", "in_order": [{"state": "the surface before the step", "is": "a minimum", "bonded_neighbours_Å": {"Si85": "C82 1.88, C73 1.88, C83 1.88"}, "bader_charges_e": {"Si85": 2.06}, "moments_muB": {"cell": 1.0, "Si85": 0.64}, "gap_eV": {"r²SCAN+rVV10": 1.74, "HSE06-D3(BJ)": 2.21}, "band_edges_from_the_vacuum_eV": {"r²SCAN+rVV10": {"highest_filled": -5.37, "lowest_empty": -3.63}, "HSE06-D3(BJ)": {"highest_filled": -5.63, "lowest_empty": -3.42}}, "dipole_e_Å": -1.04}, {"state": "the arriving gas", "is": "a molecule of CH₃F", "lengths_Å": {"F124–C120": 1.39}, "stiff_vibrations_per_cm": [1467, 1481, 1483, 3018, 3108, 3110], "bonded_neighbours_Å": {"C120": "H123 1.09, H121 1.09, H122 1.09, F124 1.39", "F124": "C120 1.39"}, "bader_charges_e": {"C120": 0.56, "F124": -0.67}, "homo_lumo_gap_eV": {"r²SCAN+rVV10": 8.3, "HSE06-D3(BJ)": 9.04}}, {"state": "the path's start", "is": "a minimum", "energy_eV": -0.13, "lengths_Å": {"Si85–F124": 3.69, "F124–C120": 1.39}, "stiff_vibrations_per_cm": [1467, 1478, 1479, 3019, 3109, 3113], "bonded_neighbours_Å": {"Si85": "C82 1.88, C83 1.88, C73 1.88", "C120": "H123 1.09, H122 1.09, H121 1.09, F124 1.39", "F124": "C120 1.39"}, "bader_charges_e": {"Si85": 2.08, "C120": 0.53, "F124": -0.68, "sum over the atoms from the gas": -0.02}, "moments_muB": {"cell": 1.0, "Si85": 0.63}, "gap_eV": {"r²SCAN+rVV10": 1.71, "HSE06-D3(BJ)": 2.18}, "dipole_e_Å": -0.81}, {"state": "the saddle", "is": "a saddle", "energy_eV": 0.44, "lengths_Å": {"Si85–F124": 2.12, "F124–C120": 1.61}, "angles_deg": {"C120–F124–Si85": 168}, "imaginary_wavenumber_per_cm": 662, "stiff_vibrations_per_cm": [1433, 1435, 3086, 3234, 3237], "bonded_neighbours_Å": {"Si85": "C82 1.87, C83 1.87, C73 1.87, F124 2.12", "C120": "H123 1.08, H122 1.08, H121 1.08, F124 1.61", "F124": "C120 1.61, Si85 2.12"}, "bader_charges_e": {"Si85": 2.43, "C120": 0.26, "F124": -0.68}, "moments_muB": {"cell": 1.0, "Si85": 0.33, "C120": 0.2}, "gap_eV": {"r²SCAN+rVV10": 0.73, "HSE06-D3(BJ)": 0.99}, "dipole_e_Å": -0.68}, {"state": "the path's end", "is": "a minimum", "energy_eV": -1.97, "lengths_Å": {"Si85–F124": 1.61, "F124–C120": 3.58}, "stiff_vibrations_per_cm": [1390, 1394, 3096, 3280, 3284], "bonded_neighbours_Å": {"Si85": "F124 1.61, C83 1.86, C82 1.86, C73 1.86", "C120": "H123 1.08, H122 1.08, H121 1.08", "F124": "Si85 1.61"}, "bader_charges_e": {"Si85": 2.92, "C120": -0.09, "F124": -0.86}, "moments_muB": {"cell": 1.0, "C120": 0.71}, "gap_eV": {"r²SCAN+rVV10": 2.31, "HSE06-D3(BJ)": 3.04}, "dipole_e_Å": -1.14}, {"state": "the surface after the step", "is": "a minimum", "lengths_Å": {"Si85–F124": 1.61}, "bonded_neighbours_Å": {"Si85": "F124 1.61, C82 1.86, C73 1.86, C83 1.86", "F124": "Si85 1.61"}, "bader_charges_e": {"Si85": 2.92, "F124": -0.86}, "gap_eV": {"r²SCAN+rVV10": 2.82, "HSE06-D3(BJ)": 3.42}, "band_edges_from_the_vacuum_eV": {"r²SCAN+rVV10": {"highest_filled": -6.31, "lowest_empty": -3.49}, "HSE06-D3(BJ)": {"highest_filled": -6.71, "lowest_empty": -3.29}}, "dipole_e_Å": -1.14}, {"state": "the leaving gas", "is": "a molecule of CH₃", "stiff_vibrations_per_cm": [1395, 1398, 3105, 3287, 3294], "bonded_neighbours_Å": {"C120": "H123 1.08, H121 1.08, H122 1.08"}, "bader_charges_e": {"C120": -0.13}, "moments_muB": {"molecule": 1.0, "C120": 0.73}, "homo_lumo_gap_eV": {"r²SCAN+rVV10": 3.83, "HSE06-D3(BJ)": 4.4}}]}, "structures": {"about": "Positions in Å of the reacting groups and the atoms that hold them, with the vacuum along +z. The minima and saddles are r²SCAN+rVV10's. The slab is periodic in its plane, so two bonded atoms may be printed a cell apart.", "the path's start": "C73 -0.88 4.61 14.65; C82 -3.55 3.07 14.66; C83 -3.55 6.15 14.66; Si85 -2.66 4.61 15.26; C120 -4.95 5.30 19.58; H121 -5.91 4.86 19.30; H122 -4.99 6.38 19.50; H123 -4.67 5.00 20.59; F124 -3.97 4.82 18.70", "the saddle": "C73 -0.87 4.61 14.65; C82 -3.55 3.07 14.66; C83 -3.55 6.15 14.66; Si85 -2.66 4.61 15.22; C120 -3.41 4.82 18.85; H121 -4.38 4.34 18.85; H122 -3.44 5.90 19.00; H123 -2.64 4.31 19.41; F124 -2.91 4.67 17.33", "the path's end": "C73 -0.89 4.61 14.65; C82 -3.55 3.08 14.66; C83 -3.55 6.15 14.65; Si85 -2.66 4.61 15.23; C120 -4.82 5.68 19.48; H121 -5.75 5.17 19.68; H122 -4.70 6.72 19.74; H123 -3.99 5.13 19.04; F124 -2.66 4.61 16.84"}, "notes_on_the_results": {"doubts": ["It ends on a hexagonally stacked bilayer, which is one of this polytype's two sorts of terrace.", "One of the potential's lowest adsorbed complexes reacted as DFT relaxed it, by this step or another, so there may be a way with no barrier."]}, "run_times": ["search for the step's paths with the learned potential PET-MAD and D3(BJ) (124 atoms): 1,044 s on 16 vCPUs (AMD EPYC).", "starts for a second search with the learned potential PET-MAD and D3(BJ) (124 atoms): 334 s on 8 vCPUs (AMD EPYC).", "searches for saddles and their ends with a learned potential, and not DFT (124 atoms): 50 s on one shared H100.", "single points on a second search's paths with the learned potential PET-MAD and D3(BJ) (124 atoms): 93 s on 4 vCPUs (AMD EPYC).", "search for the lowest product with the learned potential PET-MAD and D3(BJ) (124 atoms): 138 s on 16 vCPUs (Intel Xeon).", "first guesses at the step's saddles with the learned potential PET-MAD and D3(BJ) (124 atoms): 212 s on 16 vCPUs (Intel Xeon).", "relaxations with a learned potential, and not DFT (120 atoms): 8 s on one shared H100.", "checks of the proposed structures with the learned potential PET-MAD and D3(BJ) (124 atoms): 40 s on 8 vCPUs (AMD EPYC).", "single points of a molecule or a capped cluster in HSE06-D3(BJ), ωB97M-V, r²SCAN+rVV10, in a triple-zeta basis, in PySCF, 7 runs (4 to 18 atoms): 17 to 294 s each on 8 vCPUs (AMD EPYC, Intel Xeon).", "CCSD(T) of a molecule or a capped cluster in a triple-zeta basis, with MP2 in a quadruple-zeta one, in PySCF, 4 runs (13 to 18 atoms): 183 to 941 s each on 16 vCPUs (AMD EPYC, Intel Xeon).", "CCSD(T) of a molecule or a capped cluster in a triple-zeta basis, with MP2 in a quadruple-zeta one, in PySCF, 3 runs (4 to 14 atoms): 12 to 94 s each on 8 vCPUs (AMD EPYC, Intel Xeon)."]}